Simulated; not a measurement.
{"material": "amorphous SiO₂/largely crystalline HfO₂ with an oxide layer of 75% Nb and 25% Th", "family": "dipole layers between amorphous silica and largely crystalline hafnia", "design": {"dopant": "Nb", "codopant": "Th", "share": 25}, "added_cations_1e14_per_cm2": {"Nb": 5.44, "Th": 1.81}, "method": "Learned potentials made this structure. NEP89 quenched the two films, and PET-MAD relaxed them, and then, with every mass set to 25 u, melted the middle of the stack at 5000 K, held it at 3200 K for 4.5 ps, cooled it to 1400 K in 9 ps and then to 100 K, and relaxed it. r²SCAN at 500 eV (PAW, Γ point, dipole correction) then relaxed it for up to 12 steps, towards 0.12 eV/Å. Atoms tagged 0 stayed where the potentials put them, and those tagged 2 moved as one body. The undoped stacks' and crystalline oxides' values were calculated beforehand in the DFT code, with the same PAW files. A threshold shift is the vacuum step of a blank, which is the same stack with a layer of HfO₂, less this stack's.", "check_against_measurements": "This method missed its check: for six elements, differences between mean shifts were 0.32 V off, where 0.25 was allowed and predicting no change gives 0.44. That supports a large change's direction, and not its size. The other quantities are unchecked. No measured shift was compared for Nb. No measured shift was compared for Th.", "limits": "There is no silicon channel, gate metal or fixed charge, and the layer was put at the interface by hand. The potentials have no explicit long-range electrostatics. PET-MAD's energies favour large dipoles more than r²SCAN's do, so it probably exaggerates differences between layers. The slab's free faces can set its gap. The melt's height is fixed by an assumed volume for each oxide, which the added thickness mostly repeats.", "note": "This is one small glass. Its step scatters from glass to glass by 0.6 to 1.2 V, depending on the layer, so only the mean of many is a prediction. A state's shares are as the DFT code divides it among the atoms, and another division would give other shares.", "zero_of_the_shifts": "The blank only adds HfO₂ to HfO₂, which should shift nothing, yet its vacuum step lies 0.26 ± 0.05 V from that of the stack with no layer, for an unknown cause. So the zero of these shifts is unsure by about that much, and those from the blank were mostly more negative than the measured ones. This layer's mean shift is negative from the blank and positive from the stack with no layer, so the calculation doesn't show which way it moves a threshold.", "threshold_shift_of_all_cells_V": {"mean": -0.131, "standard_error": 0.058, "cells": 126, "mean_from_the_stack_with_no_layer": 0.15}, "r2SCAN": {"vacuum_step_hafnia_less_silica_eV": -2.215, "slab_gap_eV": 3.333, "highest_filled_state_shares": {"Si": 0.01, "O": 0.94, "Hf": 0.02, "Nb": 0.01, "Th": 0.03}, "lowest_empty_state_shares": {"Si": 0.0, "O": 0.31, "Hf": 0.05, "Nb": 0.63, "Th": 0.01}, "threshold_shift_V": 0.362, "largest_force_left_eV_per_angstrom": 0.086, "dopants": {"Nb": {"effective_coordination_number": 5.28, "oxygen_bond_angstrom": 1.959, "share_of_its_oxygens_on_Si": 0.17, "share_of_its_oxygens_on_Hf": 0.7}, "Th": {"effective_coordination_number": 5.45, "oxygen_bond_angstrom": 2.304, "share_of_its_oxygens_on_Si": 0.27, "share_of_its_oxygens_on_Hf": 0.55}}, "Si_O_Si_bridges": 42, "oxygens_on_one_Si": 12, "O_O_bonds": 0}, "structure_from_the_learned_potentials": {"cell_angstrom": [10.5, 10.5, 30.0], "elements": "Si Si Si O O O O O Si O O O O O O O O O Si O Si O O O Si O O O O O Si O Si O O Si Si O Si Si Si O O O Si O O O Si O O Si O Si Si O O O O O O O O Si O O O Si Si O Si Si Hf O O Hf Hf O Hf O O O O O O Hf O Hf O Hf Hf O O Hf Hf O O O O Hf O O Hf O O O O Hf Hf Hf O Hf O O O O O Hf O O O O O Hf O Hf Hf O Hf O O O Hf O Hf O O O O O Hf O O O O O Nb O Nb O O Nb Th O Nb O O Nb O O O O O O O O O Nb O Th O", "tags": "101000110010010110110100101010110101100011110110011011010001100101011000122122212221121222221212122211121121112211112121112121221111222221211121111111111111111111111111111", "positions_angstrom": [[5.401, 9.378, 10.654], [5.356, 6.507, 5.958], [5.51, 1.649, 9.301], [4.18, 5.397, 5.798], [1.628, 4.806, 5.726], [1.114, 8.47, 7.892], [4.908, 2.576, 10.469], [5.042, 4.2, 12.633], [8.049, 5.33, 6.17], [6.78, 2.412, 8.623], [2.863, 2.783, 12.091], [6.089, 2.103, 6.106], [2.906, 4.525, 8.022], [0.242, 4.761, 12.072], [0.042, 10.028, 6.094], [8.538, 4.35, 14.089], [6.288, 2.395, 17.272], [6.75, 5.894, 5.365], [2.842, 5.573, 9.268], [8.91, 10.08, 12.38], [1.043, 8.726, 6.3], [5.699, 8.053, 9.746], [2.514, 9.02, 5.741], [9.442, 9.755, 8.426], [0.45, 1.792, 9.559], [4.476, 9.098, 7.645], [3.761, 9.357, 10.593], [7.927, 3.803, 6.679], [2.403, 0.027, 12.365], [8.487, 1.21, 6.876], [0.251, 4.746, 10.476], [1.812, 1.221, 10.235], [0.017, 8.71, 9.05], [9.059, 7.181, 12.54], [3.513, 2.834, 6.085], [1.922, 1.486, 11.852], [8.35, 2.757, 13.975], [0.571, 7.324, 5.64], [4.574, 1.642, 6.458], [4.758, 7.742, 8.478], [6.317, 1.558, 15.897], [9.62, 1.227, 10.32], [5.93, 0.239, 9.96], [8.394, 2.188, 12.46], [0.358, 5.767, 6.079], [0.65, 3.353, 9.802], [0.962, 9.174, 10.328], [5.62, 6.753, 7.541], [9.351, 6.058, 8.605], [1.392, 5.796, 9.959], [9.263, 5.029, 9.838], [4.083, 9.208, 6.064], [3.733, 4.9, 10.463], [2.612, 7.35, 13.627], [9.804, 0.37, 7.298], [9.606, 7.449, 9.391], [4.896, 7.964, 5.339], [0.142, 5.61, 7.7], [4.504, 1.344, 8.062], [10.028, 2.491, 17.466], [5.087, 5.78, 15.532], [0.369, 1.413, 8.002], [4.37, 0.25, 5.64], [4.121, 3.622, 11.415], [9.456, 5.36, 5.344], [2.221, 7.981, 12.213], [3.315, 7.041, 8.645], [2.297, 9.294, 11.284], [9.441, 1.066, 11.934], [8.207, 6.273, 7.491], [3.06, 4.377, 6.398], [7.349, 2.369, 7.087], [6.349, 7.545, 19.248], [9.871, 5.228, 24.604], [6.374, 8.034, 24.66], [8.1, 10.168, 20.491], [1.125, 9.186, 24.229], [9.873, 10.477, 24.606], [8.122, 3.935, 24.234], [3.032, 5.814, 13.323], [1.123, 7.716, 22.838], [1.121, 5.191, 22.646], [2.872, 5.228, 24.6], [1.689, 0.803, 15.741], [9.871, 1.074, 21.002], [2.873, 1.352, 23.13], [8.254, 1.096, 19.102], [8.125, 9.184, 24.233], [6.37, 2.785, 24.661], [6.372, 1.348, 23.135], [1.122, 3.936, 24.228], [8.12, 2.464, 22.847], [8.102, 6.352, 19.074], [2.874, 6.602, 23.13], [8.138, 4.99, 20.566], [4.631, 10.441, 22.648], [2.819, 8.983, 20.74], [2.874, 8.038, 24.656], [4.628, 5.192, 22.648], [4.623, 3.935, 24.231], [2.848, 3.832, 20.802], [6.908, 0.097, 16.247], [1.104, 10.147, 20.519], [8.124, 7.715, 22.844], [8.281, 3.557, 19.057], [4.486, 8.634, 18.981], [8.122, 5.188, 22.65], [8.126, 9.112, 16.68], [9.838, 7.506, 19.164], [4.494, 7.642, 16.378], [4.626, 7.716, 22.842], [9.871, 1.349, 23.133], [8.026, 8.483, 14.727], [4.584, 3.207, 19.249], [0.794, 4.021, 15.267], [6.444, 3.834, 20.734], [8.122, 10.439, 22.651], [3.507, 0.895, 16.691], [6.372, 5.226, 24.607], [2.898, 6.338, 20.945], [9.866, 9.033, 20.593], [2.574, 2.545, 17.446], [1.121, 10.441, 22.646], [6.575, 2.418, 19.21], [9.876, 8.037, 24.656], [4.541, 10.17, 20.439], [4.627, 9.186, 24.231], [1.121, 2.464, 22.839], [1.086, 4.957, 20.599], [1.261, 8.799, 18.816], [6.376, 6.326, 20.997], [9.854, 6.3, 20.989], [6.374, 6.599, 23.134], [4.624, 2.466, 22.841], [9.872, 6.6, 23.132], [6.373, 10.476, 24.609], [2.874, 10.478, 24.599], [9.858, 3.752, 20.878], [2.871, 2.788, 24.654], [6.342, 9.052, 20.639], [4.67, 4.848, 20.556], [6.247, 1.048, 20.793], [9.873, 2.787, 24.658], [4.031, 0.759, 18.73], [6.368, 6.852, 13.128], [9.783, 7.626, 17.119], [2.878, 7.485, 19.318], [1.105, 6.343, 19.15], [7.838, 8.477, 12.912], [1.068, 3.472, 19.219], [1.061, 1.047, 19.122], [2.787, 2.41, 19.342], [10.23, 5.666, 13.926], [4.646, 6.194, 19.054], [4.995, 5.819, 13.708], [8.085, 8.886, 18.802], [6.226, 9.212, 12.026], [0.47, 2.328, 15.919], [4.785, 1.41, 15.385], [4.016, 7.813, 14.344], [6.991, 2.337, 14.676], [6.32, 7.854, 17.154], [9.551, 1.971, 14.767], [1.3, 7.469, 14.592], [0.421, 1.592, 12.476], [9.792, 10.157, 16.502], [2.897, 1.088, 20.965], [9.879, 2.379, 19.432], [3.46, 9.423, 16.43], [1.069, 8.956, 16.457], [2.836, 7.149, 17.384]]}, "structure_after_r2SCAN": {"cell_angstrom": [10.5, 10.5, 30.0], "elements": "Si Si Si O O O O O Si O O O O O O O O O Si O Si O O O Si O O O O O Si O Si O O Si Si O Si Si Si O O O Si O O O Si O O Si O Si Si O O O O O O O O Si O O O Si Si O Si Si Hf O O Hf Hf O Hf O O O O O O Hf O Hf O Hf Hf O O Hf Hf O O O O Hf O O Hf O O O O Hf Hf Hf O Hf O O O O O Hf O O O O O Hf O Hf Hf O Hf O O O Hf O Hf O O O O O Hf O O O O O Nb O Nb O O Nb Th O Nb O O Nb O O O O O O O O O Nb O Th O", "tags": "101000110010010110110100101010110101100011110110011011010001100101011000122122212221121222221212122211121121112211112121112121221111222221211121111111111111111111111111111", "positions_angstrom": [[5.328, 9.44, 10.652], [5.356, 6.507, 5.958], [5.498, 1.675, 9.307], [4.18, 5.397, 5.798], [1.628, 4.806, 5.726], [1.114, 8.47, 7.892], [4.873, 2.586, 10.486], [4.922, 4.237, 12.68], [8.049, 5.33, 6.17], [6.78, 2.412, 8.623], [2.788, 2.781, 12.094], [6.089, 2.103, 6.106], [2.906, 4.525, 8.022], [0.203, 4.714, 12.033], [0.042, 10.028, 6.094], [8.337, 4.366, 13.9], [5.765, 2.594, 17.155], [6.75, 5.894, 5.365], [2.831, 5.575, 9.262], [8.841, 10.088, 12.366], [1.043, 8.726, 6.3], [5.62, 8.086, 9.788], [2.514, 9.02, 5.741], [9.442, 9.755, 8.426], [0.404, 1.797, 9.556], [4.476, 9.098, 7.645], [3.7, 9.518, 10.614], [7.927, 3.803, 6.679], [2.233, 0.039, 12.435], [8.487, 1.21, 6.876], [0.246, 4.734, 10.439], [1.721, 1.208, 10.295], [0.017, 8.71, 9.05], [8.901, 7.194, 12.643], [3.513, 2.834, 6.085], [1.797, 1.512, 11.904], [8.01, 2.798, 13.848], [0.571, 7.324, 5.64], [4.574, 1.642, 6.458], [4.758, 7.742, 8.478], [5.899, 1.786, 15.76], [9.552, 1.266, 10.308], [5.933, 0.265, 9.962], [8.158, 2.147, 12.372], [0.358, 5.767, 6.079], [0.654, 3.357, 9.746], [0.914, 9.2, 10.334], [5.62, 6.753, 7.541], [9.351, 6.058, 8.605], [1.377, 5.803, 9.95], [9.251, 5.02, 9.825], [4.083, 9.208, 6.064], [3.695, 4.902, 10.475], [2.452, 7.382, 13.591], [9.804, 0.37, 7.298], [9.61, 7.445, 9.394], [4.896, 7.964, 5.339], [0.142, 5.61, 7.7], [4.504, 1.344, 8.062], [9.506, 2.699, 17.408], [4.816, 5.848, 15.612], [0.369, 1.413, 8.002], [4.37, 0.25, 5.64], [4.059, 3.624, 11.432], [9.456, 5.36, 5.344], [2.228, 7.996, 12.144], [3.315, 7.041, 8.645], [2.237, 9.359, 11.287], [9.312, 1.094, 11.913], [8.207, 6.273, 7.491], [3.06, 4.377, 6.398], [7.349, 2.369, 7.087], [5.898, 7.83, 19.195], [9.359, 5.492, 24.528], [5.862, 8.299, 24.584], [7.622, 10.453, 20.423], [0.612, 9.45, 24.153], [9.361, 10.742, 24.53], [7.609, 4.199, 24.158], [2.862, 5.833, 13.357], [0.611, 7.98, 22.762], [0.609, 5.456, 22.57], [2.359, 5.492, 24.524], [1.332, 0.826, 15.704], [9.357, 1.346, 20.923], [2.361, 1.616, 23.054], [7.732, 1.362, 19.019], [7.612, 9.449, 24.157], [5.857, 3.049, 24.585], [5.86, 1.613, 23.059], [0.61, 4.2, 24.152], [7.608, 2.728, 22.771], [7.627, 6.622, 19.012], [2.361, 6.866, 23.054], [7.624, 5.242, 20.481], [4.119, 10.705, 22.572], [2.33, 9.251, 20.704], [2.361, 8.302, 24.58], [4.116, 5.456, 22.572], [4.111, 4.2, 24.155], [2.344, 4.097, 20.709], [6.6, 0.381, 16.131], [0.626, 10.413, 20.448], [7.611, 7.979, 22.768], [7.747, 3.823, 18.967], [4.017, 8.877, 18.975], [7.61, 5.453, 22.574], [7.775, 9.413, 16.642], [9.361, 7.773, 19.129], [4.118, 7.69, 16.4], [4.113, 7.98, 22.766], [9.358, 1.614, 23.057], [7.809, 8.703, 14.734], [4.066, 3.503, 19.124], [0.445, 3.848, 15.191], [5.922, 4.098, 20.643], [7.61, 10.704, 22.575], [3.152, 1.021, 16.628], [5.86, 5.49, 24.531], [2.441, 6.606, 20.862], [9.398, 9.305, 20.54], [2.096, 2.651, 17.354], [0.609, 10.705, 22.57], [6.047, 2.678, 19.107], [9.364, 8.301, 24.58], [4.068, 10.425, 20.393], [4.114, 9.45, 24.155], [0.608, 2.729, 22.763], [0.581, 5.199, 20.518], [0.83, 9.065, 18.746], [5.863, 6.595, 20.92], [9.345, 6.561, 20.926], [5.862, 6.863, 23.058], [4.111, 2.73, 22.765], [9.36, 6.865, 23.056], [5.861, 10.74, 24.533], [2.362, 10.742, 24.523], [9.351, 4.015, 20.778], [2.358, 3.052, 24.578], [5.882, 9.33, 20.59], [4.163, 5.125, 20.447], [5.747, 1.331, 20.73], [9.361, 3.051, 24.582], [3.615, 0.994, 18.688], [6.19, 6.901, 13.23], [9.378, 7.879, 17.088], [2.39, 7.764, 19.265], [0.615, 6.61, 19.113], [7.702, 8.541, 12.925], [0.577, 3.745, 19.106], [0.552, 1.318, 19.067], [2.286, 2.66, 19.242], [10.098, 5.599, 13.853], [4.193, 6.453, 18.909], [4.828, 5.844, 13.771], [7.639, 9.159, 18.759], [6.116, 9.259, 12.048], [-0.008, 2.238, 15.917], [4.378, 1.526, 15.252], [3.81, 7.871, 14.372], [6.587, 2.575, 14.544], [5.904, 8.147, 17.114], [9.088, 1.934, 14.734], [1.097, 7.52, 14.497], [0.274, 1.655, 12.502], [9.484, 10.425, 16.527], [2.392, 1.36, 20.882], [9.369, 2.636, 19.329], [3.128, 9.55, 16.394], [0.717, 9.046, 16.348], [2.339, 7.363, 17.339]]}, "run_times": ["melt and quench of 2 cells with the learned potential PET-MAD, 64 runs (171 atoms): 2,318 to 5,538 s each on 4 vCPUs (AMD EPYC, Intel Xeon).", "r²SCAN relaxation, 128 runs (171 atoms): 137 to 704 s each on 16 vCPUs (AMD EPYC, Intel Xeon).", "HSE06 single point, 4 runs (171 atoms): 494 to 1,164 s each on 16 vCPUs (AMD EPYC, Intel Xeon)."]}